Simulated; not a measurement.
{"formula": "MoNi2Pt6", "space_group": "C2/m", "property": "optical response and colour of a metal", "method": {"name": "r²SCAN", "program": "dft", "known_error": "In our tests on 21 metals, its reflectance near 633 nm missed the measured one by 4 percentage points in the median, but by 19 to 28 in copper, TiN and AuAl₂, and in an earlier test by 38 in VN."}, "notes": ["The spectrum is that of independent particles, without local fields or spin–orbit coupling. The free electrons' damping isn't calculated, but taken as 0.1 eV. The transitions between bands are smeared by 0.1 eV, and their lifetimes, which would smooth peaks and dips, are left out.", "A reflectance is a flat surface's at normal incidence, and the colour is that of its mirror reflection in daylight. They and ε are means over polarisations. The film is free-standing and has that mean ε, and the sunlight is AM1.5G. The sphere is far smaller than the wavelength, and a value for a range is a mean over photon energy.", "The lowest plasmon is taken as the first energy at which ε₁ rises through zero with an ε₂ under 2, or under 5 if that zero is sharp."], "values": {"unscreened_plasma_energy_of_free_electrons_eV": 3.44, "least_unscreened_plasma_energy_over_polarisations_eV": 3.19, "polarisation_of_plasmon_and_onset": "in the direction in which the crystal conducts best", "lowest_plasmon_eV": null, "interband_onset_eV": null, "reflectance_percent": {"450 nm": 68, "550 nm": 72, "633 nm": 74, "650 nm": 74}, "permittivity_at_633_nm": {"ε1": -21, "ε2": 36}, "interband_ε2": {"0.5 eV": 164, "0.75 eV": 123, "1 eV": 89, "1.25 eV": 65, "1.5 eV": 55, "2 eV": 34, "3 eV": 16, "5 eV": 6.3}, "plasmonic_quality_−ε1/ε2_at_633_nm": 0.59, "colour_CIELAB": {"L*": 88, "a*": 1, "b*": 3, "C*": 3}, "sunlight_absorbed_by_an_opaque_piece_percent": 27, "daylight_through_a_10_nm_film_percent": 12, "width_of_hyperbolic_range_eV": 0.0, "absorption_of_a_small_sphere_in_water_um2_per_um3": {"400 to 700 nm": 9.5, "700 to 1350 nm": 2.2}, "mean_interband_ε2_from_800_to_2500_nm": 94}, "structure": {"cell": {"a": 8.628, "b": 3.827, "c": 8.2, "beta": 108.62}, "sites": [["Mo", "2a", 0, 0, 0], ["Ni", "4i", 0.3416, 0, 0.7859], ["Pt", "4i", 0.002, 0, 0.678], ["Pt", "4i", 0.3319, 0, 0.4444], ["Pt", "4i", 0.3341, 0, 0.1061]], "relaxed_in": "r²SCAN", "starting_structure": "a calculated one from the Alexandria database"}, "ground_state": {"method": "r²SCAN", "program": "dft", "energy_above_hull_meV_per_atom": 40, "magnetic_order": "none"}, "notes_on_the_results": {"notes": ["The free electrons' plasma energy is 3.44 eV (3.7 along b, 3.4 at 17° from c and 3.2 at 36° from a). The plasmon is given for light polarised in the direction in which the crystal conducts best. That polarisation's ε₁ first rises through zero at 0.57 eV, but with an ε₂ of 157 that is too damped to count as a plasmon. That polarisation has no plasmon up to 24 eV.", "For light polarised in the direction in which the crystal conducts best, the ε₂ of the transitions between bands is already over 1 at 0.3 eV, the lowest energy that is looked at, so no onset is given.", "At 633 nm, depending on the polarisation, the reflectance runs from 72 to 75%, a contrast of 4 points by the unrounded values.", "The absorption of a small sphere of it in water has no strong, clear peak between 0.5 and 5 eV, but rises to 84 μm² per μm³ by 5 eV. The sphere's plasmon needs ε₁ near −3.5 and a small ε₂.", "From 7.60 eV to 8 eV, the highest that is looked at, ε₁ is negative for one polarisation and positive for another, and that is the widest of several such stretches. But to count as hyperbolic it has to be larger in size than ε₂ in both, and no such range is 0.05 eV wide. Within that stretch it comes nearest at 7.81 eV, where ε is −0.25 + 3.9i nearly perpendicular to the ab plane and 0.25 + 4.0i along b."]}, "run_times": {"this_property": ["r²SCAN single point with independent-particle optics (9 atoms, 540 k-points, 166 bands, k·p interpolation between the k-points): 98 s on 16 vCPUs (AMD EPYC)."]}}